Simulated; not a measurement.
{"material": "amorphous Hf₅₂Si₃₃La₁₅ oxide", "family": "amorphous high-κ oxides", "design": {"base": "Hf", "second": "Si", "second_percent": 33, "third": "La", "third_percent": 15, "fourth": null, "fourth_percent": 0, "nitrogen": 0}, "nominal_atomic_percent": {"Hf": 17.78, "La": 5.13, "O": 65.81, "Si": 11.28}, "method": "One cell of this glass, which learned potentials quenched from the melt and DFT then relaxed. One cell's values scatter about the glass's. Springs kept the hot anions from pairing. So fast a quench leaves more disorder than a real glass has, and the composition may really crystallise or unmix. VASP then calculated the cells in r²SCAN+rVV10 at one k-point, without spin. A cell counts as relaxed if no force is over 0.15 eV/Å. A learned potential proposes how the ions follow a strain or a field, and directions in which it slides are pinned. That can leave one cell's modulus a fifth too high. The moduli are Voigt's averages, an upper bound. Neighbours are counted within 1.32 times the cation's usual distance to its three nearest anions, and their means are over the cations. The mean bond length averages each kind of bond's median. The formation energy is from the elements' crystals and molecules, whose runs had their own cutoff and k-meshes, with no correction. The electrons' responses are plain r²SCAN's. The spectrum is of independent electrons on a finer mesh, with the empty bands raised by HSE06's shift. Tauc's line is fitted where α is 30,000 to 200,000 per cm, and no gap is given where it ends well below the cells' lowest transitions. The index is at 633 nm, from ε∞ in a finite field, with that spectrum's dispersion.", "check_against_measurements": {"summary": "Against measurements on dense films and bulk glasses of oxides and oxynitrides, this method's mean error, and its root-mean-square error in a change, were: density 1% low and 5% (45 cases); Young's modulus 18% low and 21% (29 cases); index 1% high and 3% (34 cases); dielectric constant κ 3% low and 37% (76 cases); Tauc gap 13% low and 23% (31 cases, and 1 with no value). Over amorphous materials of all sorts, they were 1% high and 2% for 50 bond lengths, and 1% high and 13% for 53 coordination numbers. No formation energy or thermal conductivity was compared.", "properties": {"density": {"bar": "met", "least_change_taken_as_resolved": "12%"}, "Young's modulus": {"bar": "missed, with an error in a change of 21% (23% among films), against a bar of 11% and 64% for predicting no change", "least_change_taken_as_resolved": "26%"}, "refractive index": {"bar": "missed, with an error in a change of 4.1% among films, against a bar of 3.5% and 19% for predicting no change", "least_change_taken_as_resolved": "7%"}, "dielectric constant κ": {"bar": "missed, with an error in a change of 37% (45% among films), against a bar of 15% and 90% for predicting no change", "least_change_taken_as_resolved": "57%"}, "Tauc gap": {"bar": "missed, with an error in a change of 23%, against a bar of 9% and 39% for predicting no change", "least_change_taken_as_resolved": "26%"}, "mean bond length": {"bar": "missed, with an error in a change of 2.7% among films, against a bar of 2% and 22% for predicting no change", "least_change_taken_as_resolved": "4%"}, "mean coordination number": {"bar": "missed, with an error in a change of 13% (15% among films), against a bar of 10% and 69% for predicting no change", "least_change_taken_as_resolved": "17%"}}}, "atoms_in_the_cell": {"Hf": 18, "La": 6, "O": 67, "Si": 11}, "density_g_per_cm3": 6.611, "youngs_modulus_gpa": 103.043, "mean_coordination": 5.743, "mean_bond_length_angstrom": 2.1, "formation_energy_ev_per_atom": -3.531, "static_dielectric_constant": 14.279, "refractive_index": 1.894, "tauc_gap_ev": 5.862, "bulk_modulus_gpa": 98.181, "shear_modulus_gpa": 38.882, "electronic_dielectric_constant": 3.506, "hse06_gap_between_levels_at_gamma_ev": 5.73, "failures": [], "structure_from_the_learned_potential": {"cubic_cell_side_angstrom": 11.109, "positions_angstrom": {"Hf": [[7.103, 6.248, 9.331], [4.114, 7.463, 2.913], [2.951, 5.482, 6.287], [7.246, 1.708, 2.798], [10.042, 3.958, 2.069], [0.162, 1.139, 3.419], [5.511, 7.041, 5.972], [8.625, 7.17, 0.977], [2.402, 8.203, 7.976], [6.754, 5.105, 2.855], [1.813, 4.655, 2.939], [7.447, 10.419, 0.3], [3.732, 10.721, 2.875], [9.803, 2.956, 9.599], [10.447, 6.407, 9.488], [8.722, 5.29, 6.669], [4.709, 5.433, 0.185], [6.525, 2.843, 10.69]], "La": [[9.536, 9.738, 8.636], [7.396, 9.207, 3.742], [3.591, 0.382, 9.771], [3.033, 1.956, 5.349], [1.589, 8.048, 0.56], [6.776, 1.1, 7.678]], "O": [[2.561, 1.385, 7.816], [2.422, 6.44, 2.269], [4.24, 11.002, 4.919], [3.435, 0.882, 1.126], [6.839, 3.508, 1.646], [0.218, 2.586, 7.994], [7.353, 3.814, 6.663], [5.398, 1.708, 9.543], [9.116, 2.464, 2.985], [0.477, 9.022, 7.197], [1.003, 10.245, 10.689], [0.302, 4.621, 9.661], [4.925, 5.595, 2.184], [7.37, 8.636, 1.274], [2.292, 4.372, 4.838], [8.918, 5.043, 8.803], [5.219, 2.356, 6.191], [7.064, 6.515, 7.25], [2.806, 5.358, 10.599], [2.468, 3.988, 7.537], [5.003, 4.943, 5.995], [3.925, 6.949, 7.452], [7.939, 2.546, 9.242], [5.654, 9.018, 5.897], [10.974, 5.593, 3.23], [0.453, 3.086, 3.125], [9.996, 11.055, 4.437], [9.356, 7.829, 2.858], [0.63, 1.889, 5.467], [5.161, 9.245, 3.023], [9.535, 10.022, 0.079], [10.214, 4.047, 6.238], [9.399, 1.534, 6.597], [6.254, 6.864, 4.045], [5.831, 4.688, 9.753], [4.297, 7.514, 0.55], [8.51, 10.256, 6.548], [5.735, 7.664, 9.513], [3.711, 6.943, 4.815], [10.566, 6.766, 0.356], [8.635, 5.474, 2.231], [8.685, 7.507, 9.873], [10.879, 7.652, 4.908], [1.406, 6.719, 6.747], [10.389, 1.076, 10.048], [8.828, 6.083, 4.837], [2.056, 0.537, 3.62], [7.095, 1.268, 0.638], [7.67, 10.615, 9.364], [3.174, 3.177, 2.69], [5.38, 9.968, 10.941], [4.918, 10.9, 7.596], [0.966, 7.526, 9.361], [4.555, 3.284, 0.522], [2.755, 9.067, 2.35], [3.377, 8.915, 9.682], [9.417, 3.565, 0.247], [6.52, 3.657, 4.213], [0.969, 4.197, 1.004], [2.037, 2.847, 9.946], [5.117, 1.485, 2.774], [11.017, 0.623, 1.539], [6.964, 6.096, 0.353], [9.985, 6.972, 7.377], [3.046, 9.48, 6.658], [7.511, 0.847, 4.819], [7.721, 10.917, 2.381]], "Si": [[4.081, 2.271, 1.733], [1.589, 4.293, 10.639], [4.476, 10.109, 6.264], [4.798, 8.544, 10.469], [1.862, 2.72, 8.31], [10.817, 11.074, 0.094], [0.073, 7.648, 6.472], [8.892, 0.344, 5.524], [10.683, 2.542, 6.448], [9.99, 6.728, 3.88], [6.014, 3.669, 5.776]]}}, "structure_relaxed_by_dft": {"cubic_cell_side_angstrom": 11.088, "positions_angstrom": {"Hf": [[7.096, 6.233, 9.304], [4.112, 7.452, 2.911], [2.954, 5.472, 6.282], [7.234, 1.719, 2.8], [10.027, 3.95, 2.064], [0.144, 1.136, 3.413], [5.503, 7.032, 5.97], [8.619, 7.175, 0.96], [2.401, 8.192, 7.957], [6.763, 5.114, 2.871], [1.809, 4.646, 2.947], [7.432, 10.408, 0.313], [3.724, 10.701, 2.868], [9.779, 2.955, 9.571], [10.437, 6.383, 9.466], [8.703, 5.275, 6.655], [4.713, 5.429, 0.194], [6.528, 2.849, 10.677]], "La": [[9.503, 9.702, 8.606], [7.388, 9.201, 3.754], [3.571, 0.382, 9.753], [3.012, 1.96, 5.322], [1.589, 8.014, 0.563], [6.758, 1.109, 7.673]], "O": [[2.541, 1.368, 7.793], [2.429, 6.417, 2.252], [4.236, 10.988, 4.903], [3.436, 0.885, 1.112], [6.841, 3.522, 1.653], [0.215, 2.584, 7.98], [7.342, 3.793, 6.657], [5.386, 1.711, 9.548], [9.119, 2.442, 2.986], [0.467, 9.012, 7.191], [1.015, 10.224, 10.674], [0.304, 4.602, 9.642], [4.939, 5.604, 2.186], [7.341, 8.617, 1.265], [2.297, 4.35, 4.841], [8.905, 5.024, 8.782], [5.192, 2.346, 6.176], [7.056, 6.501, 7.23], [2.798, 5.35, 10.588], [2.469, 3.982, 7.533], [5.001, 4.937, 5.987], [3.926, 6.94, 7.44], [7.916, 2.548, 9.218], [5.651, 9.006, 5.889], [10.964, 5.583, 3.231], [0.462, 3.077, 3.123], [9.955, 11.024, 4.426], [9.339, 7.819, 2.837], [0.609, 1.872, 5.452], [5.157, 9.232, 3.019], [9.519, 9.982, 0.085], [10.196, 4.04, 6.209], [9.368, 1.522, 6.595], [6.256, 6.866, 4.05], [5.833, 4.685, 9.738], [4.29, 7.505, 0.545], [8.462, 10.222, 6.524], [5.737, 7.657, 9.488], [3.705, 6.916, 4.806], [10.562, 6.736, 0.355], [8.635, 5.473, 2.215], [8.678, 7.489, 9.846], [10.828, 7.653, 4.893], [1.409, 6.715, 6.706], [10.36, 1.069, 10.023], [8.79, 6.052, 4.808], [2.047, 0.544, 3.593], [7.084, 1.276, 0.657], [7.658, 10.614, 9.357], [3.169, 3.173, 2.697], [5.371, 9.958, 10.934], [4.898, 10.876, 7.595], [0.97, 7.498, 9.332], [4.566, 3.299, 0.541], [2.749, 9.041, 2.354], [3.377, 8.902, 9.653], [9.389, 3.547, 0.245], [6.514, 3.65, 4.209], [0.956, 4.188, 1.01], [2.034, 2.827, 9.937], [5.112, 1.485, 2.774], [10.976, 0.629, 1.531], [6.96, 6.084, 0.352], [9.966, 6.948, 7.355], [3.034, 9.449, 6.615], [7.477, 0.859, 4.812], [7.715, 10.899, 2.382]], "Si": [[4.075, 2.272, 1.733], [1.587, 4.279, 10.627], [4.467, 10.095, 6.251], [4.795, 8.534, 10.445], [1.859, 2.712, 8.296], [10.797, 11.049, 0.086], [0.071, 7.64, 6.451], [8.855, 0.341, 5.514], [10.653, 2.533, 6.44], [9.959, 6.71, 3.861], [6.001, 3.655, 5.769]]}}, "run_times": ["melt and quench on the learned potential PET-MAD-S 1.6 (with VASP's single points, to correct its pressure), 6 runs (100 to 102 atoms): 5,151 to 7,364 s each on 4 vCPUs (AMD EPYC).", "r²SCAN+rVV10 relaxation in VASP, 6 runs (100 to 102 atoms): 292 to 3,160 s each on 16 vCPUs (AMD EPYC, Intel Xeon).", "r²SCAN response to a field in VASP, 4 runs (100 to 102 atoms): 1,309 to 2,462 s each on 16 vCPUs (AMD EPYC, Intel Xeon).", "r²SCAN+rVV10 force constants in VASP, 4 runs (100 to 102 atoms): 553 to 827 s each on 16 vCPUs (AMD EPYC).", "r²SCAN+rVV10 elastic constants in VASP, 6 runs (100 to 102 atoms): 1,068 to 1,814 s each on 16 vCPUs (AMD EPYC, Intel Xeon).", "HSE06 levels in VASP, 4 runs (100 to 102 atoms): 227 to 406 s each on 16 vCPUs (AMD EPYC, Intel Xeon).", "r²SCAN optical spectrum in VASP, 4 runs (100 to 102 atoms): 650 to 830 s each on 16 vCPUs (AMD EPYC, Intel Xeon)."]}